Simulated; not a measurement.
{"formula": "CuCo2(PO4)2", "space_group": "P-1", "property": "phonon spectrum", "method": {"name": "harmonic phonons by finite displacements in r²SCAN+U", "program": "The DFT code for the forces and phonopy 4.13 for the interpolation, with our own scripts for the force constants and sums", "known_error": "In our tests of r²SCAN on magnetic insulators, mostly with a U, the highest optical frequency at Γ, without any longitudinal shift, was typically 1% from the measured one and at worst 35% (17 crystals), and the entropy, which lacks the spins' part, up to 22% too low (4)."}, "notes": ["The force constants are from frozen waves at 8 distinct wavevectors, on a superlattice that is at least 9 Å across.", "The LO–TO splitting is from Born charges and ε∞ found by perturbation theory with PBEsol+U, on the crystal as relaxed in PBEsol+U, with a U of 3.32 eV on Co and 7 eV on Cu, so the longitudinal modes and the highest frequency are less sure than the rest.", "The optical frequencies at Γ are without the shift of the longitudinal modes.", "On a superlattice under 10 Å across the displacements may be off by 5% or more, since it has few of the long waves on which they rest.", "The sums over the modes are given whether or not the crystal survives to each temperature, and leave out anharmonicity, thermal expansion and the spins' part.", "An instability between the calculated wavevectors could be missed, as could a weak one to a uniform strain.", "The Debye temperature is that of a Debye spectrum with the same mean frequency, and can lie far from the usual one, which rests on the sound waves.", "The dispersion's lines are in the reciprocal axes of the conventional cell, and run from Γ up to the wave that doubles the primitive cell. A point with * is interpolated, which is least sure for the lowest branches, and can make a real mode imaginary. At ζ = 0 the longitudinal modes have their shift for that direction. On a superlattice under 10 Å across, a low mode with * can be off by half or more, as one was in our test of HfVGe.", "Wavevectors q are in the reciprocal axes of the conventional cell.", "The remaining notes are on the crystal's structure and ground state.", "r²SCAN+U can choose the wrong magnetic order, or give one to a crystal that really has none."], "caution": "The crystal's structure or ground state is in some doubt; see the notes after the results.", "values": {"has_imaginary_modes": false, "highest_frequency_cm-1": 1163, "optical_frequencies_at_gamma_cm-1": [118, 125, 139, 180, 188, 193, 202, 210, 213, 251, 256, 264, 271, 277, 325, 363, 400, 406, 420, 425, 479, 523, 553, 563, 609, 611, 622, 623, 935, 937, 963, 973, 982, 1020, 1087, 1088], "highest_longitudinal_frequency_at_gamma_cm-1": 1149, "frequencies_at_zone_boundary_cm-1": {"q = (0, 0, 1/2)": [58, 78, 102, 112, 116, 145, 167, 195, 199, 213, 221, 232, 244, 256, 258, 264, 268, 334, 362, 388, 407, 410, 440, 504, 520, 550, 553, 609, 619, 628, 643, 932, 940, 969, 977, 1023, 1036, 1092, 1113], "q = (1/2, 1/2, 1/2)": [82, 120, 126, 130, 134, 169, 172, 182, 184, 197, 212, 213, 240, 241, 255, 266, 304, 347, 353, 359, 399, 409, 441, 509, 520, 546, 566, 598, 612, 630, 650, 942, 942, 958, 996, 1023, 1048, 1091, 1095], "q = (1/2, 0, 1/2)": [84, 111, 116, 133, 133, 153, 172, 181, 197, 208, 214, 218, 224, 232, 257, 281, 293, 332, 351, 360, 410, 411, 449, 509, 516, 547, 566, 605, 629, 631, 634, 939, 945, 964, 982, 1005, 1047, 1109, 1113], "q = (1/2, 1/2, 0)": [85, 92, 115, 125, 142, 144, 168, 176, 189, 192, 218, 222, 235, 243, 256, 287, 298, 348, 359, 362, 394, 398, 444, 508, 517, 546, 566, 607, 616, 636, 640, 936, 944, 974, 991, 1029, 1029, 1090, 1102], "q = (1/2, 0, 0)": [89, 99, 105, 106, 122, 158, 160, 179, 198, 204, 209, 216, 243, 259, 261, 270, 297, 342, 349, 349, 411, 421, 439, 495, 521, 565, 573, 597, 618, 628, 639, 939, 941, 969, 980, 1007, 1041, 1110, 1113], "q = (0, 1/2, 0)": [91, 103, 105, 123, 129, 152, 168, 178, 180, 199, 203, 229, 242, 254, 266, 281, 293, 340, 359, 385, 411, 413, 420, 492, 517, 545, 570, 595, 627, 632, 642, 934, 941, 972, 972, 986, 1023, 1076, 1163], "q = (0, 1/2, 1/2)": [91, 113, 124, 127, 133, 159, 175, 177, 195, 202, 225, 229, 237, 249, 259, 262, 291, 339, 356, 381, 411, 411, 420, 499, 512, 556, 558, 607, 607, 637, 643, 936, 937, 967, 975, 979, 1021, 1113, 1138]}, "dispersion_cm-1": {"(ζ, 0, 0)": {"ζ = 0": [0, 0, 0, 118, 125, 139, 180, 188, 193, 205, 210, 214, 252, 264, 267, 271, 285, 325, 383, 400, 417, 421, 425, 479, 524, 563, 568, 609, 612, 623, 632, 937, 940, 967, 973, 1020, 1028, 1087, 1126], "ζ = 1/4*": [57, 62, 107, 119, 133, 147, 152, 171, 186, 206, 208, 233, 244, 260, 268, 271, 286, 331, 367, 380, 411, 423, 430, 485, 524, 565, 570, 608, 612, 627, 633, 939, 940, 968, 977, 1009, 1041, 1092, 1124], "ζ = 1/2": [89, 99, 105, 106, 122, 158, 160, 179, 198, 204, 209, 216, 243, 259, 261, 270, 297, 342, 349, 349, 411, 421, 439, 495, 521, 565, 573, 597, 618, 628, 639, 939, 941, 969, 980, 1007, 1041, 1110, 1113]}, "(0, ζ, 0)": {"ζ = 0": [0, 0, 0, 118, 126, 139, 180, 188, 193, 203, 210, 222, 252, 264, 271, 273, 280, 325, 370, 404, 413, 421, 425, 479, 523, 561, 563, 609, 622, 623, 640, 937, 937, 967, 973, 982, 1020, 1087, 1147], "ζ = 1/4*": [51, 62, 97, 117, 141, 148, 154, 175, 192, 203, 208, 235, 248, 256, 264, 277, 287, 332, 366, 397, 410, 415, 424, 484, 521, 551, 568, 600, 625, 629, 641, 935, 939, 969, 972, 983, 1024, 1081, 1155], "ζ = 1/2": [91, 103, 105, 123, 129, 152, 168, 178, 180, 199, 203, 229, 242, 254, 266, 281, 293, 340, 359, 385, 411, 413, 420, 492, 517, 545, 570, 595, 627, 632, 642, 934, 941, 972, 972, 986, 1023, 1076, 1163]}, "(0, 0, ζ)": {"ζ = 0": [0, 0, 0, 118, 127, 139, 183, 188, 193, 202, 210, 214, 255, 264, 265, 271, 308, 325, 367, 400, 409, 421, 425, 479, 528, 556, 563, 609, 616, 623, 637, 936, 937, 972, 973, 1020, 1039, 1087, 1110], "ζ = 1/4*": [36, 47, 80, 117, 126, 130, 178, 189, 200, 206, 209, 225, 250, 260, 262, 269, 288, 333, 363, 395, 402, 417, 435, 490, 526, 551, 559, 608, 618, 626, 640, 933, 939, 969, 976, 1022, 1038, 1090, 1111], "ζ = 1/2": [58, 78, 102, 112, 116, 145, 167, 195, 199, 213, 221, 232, 244, 256, 258, 264, 268, 334, 362, 388, 407, 410, 440, 504, 520, 550, 553, 609, 619, 628, 643, 932, 940, 969, 977, 1023, 1036, 1092, 1113]}}, "density_of_states": {"bin_width_cm-1": 100, "percent_of_modes": [5, 20, 19, 9, 8, 9, 10, 0, 0, 11, 7, 3]}, "mean_frequency_cm-1": 467, "mean_frequency_by_element_cm-1": {"Cu": 209, "Co": 200, "P": 636, "O": 524}, "debye_temperature_of_the_mean_frequency_K": 896, "widest_gap_cm-1": 277, "branch_groups": [{"branches": 23, "range_cm-1": [0, 449], "kinetic_energy_percent": {"O": 52, "Co": 26, "Cu": 12, "P": 10}}, {"branches": 2, "range_cm-1": [479, 531], "kinetic_energy_percent": {"O": 88}}, {"branches": 2, "range_cm-1": [541, 573], "kinetic_energy_percent": {"O": 77, "P": 21}}, {"branches": 4, "range_cm-1": [595, 655], "kinetic_energy_percent": {"O": 82, "P": 15}}, {"branches": 2, "range_cm-1": [932, 945], "kinetic_energy_percent": {"O": 94}}, {"branches": 6, "range_cm-1": [958, 1163], "kinetic_energy_percent": {"O": 61, "P": 39}}], "zero_point_energy_meV_per_atom": 86.8, "vibrational_free_energy_meV_per_atom": {"50 K": 87, "100 K": 85, "200 K": 78, "298 K": 64, "600 K": -11, "1000 K": -163}, "vibrational_entropy_J_per_K_mol_atoms": {"50 K": 0.9, "100 K": 3.9, "200 K": 10.7, "298 K": 16.7, "600 K": 30.3, "1000 K": 42.0}, "isochoric_heat_capacity_J_per_K_mol_atoms": {"50 K": 2.3, "100 K": 6.8, "200 K": 13.0, "298 K": 16.7, "600 K": 21.8, "1000 K": 23.7}, "isochoric_specific_heat_at_298_K_J_per_g_K": 0.585, "mean_on_site_force_constant_N_per_m": {"Cu": 222, "Co": 174, "P": 978, "O": 345}, "rms_displacement_along_one_axis_at_298_K_Å": {"Cu": 0.082, "Co": 0.082, "P": 0.069, "O": 0.089}, "rms_displacement_along_one_axis_at_0_K_Å": {"Cu": 0.042, "Co": 0.042, "P": 0.039, "O": 0.056}, "rms_displacement_by_axis_at_298_K_Å": {"Cu": {"a": 0.068, "b": 0.079, "c": 0.096}, "Co": {"a": 0.089, "b": 0.084, "c": 0.077}, "P": {"a": 0.066, "b": 0.071, "c": 0.071}, "O": {"a": 0.088, "b": 0.089, "c": 0.093}}}, "structure": {"cell": {"a": 4.819, "b": 5.241, "c": 6.482, "alpha": 72.38, "beta": 86.6, "gamma": 68.45}, "sites": [["Cu", "1a", 0, 0, 0], ["Co", "2i", 0.289, 0.2486, 0.3171], ["P", "2i", 0.3608, 0.3522, 0.782], ["O", "2i", 0.1546, 0.6584, 0.6684], ["O", "2i", 0.2361, 0.2242, -0.0022], ["O", "2i", 0.3281, 0.6442, 0.1687], ["O", "2i", 0.3969, 0.1552, 0.638]], "relaxed_in": "r²SCAN+U (U = 2.3 eV on Co)", "starting_structure": "a calculated one from the Open Quantum Materials Database"}, "ground_state": {"method": "r²SCAN+U", "program": "dft", "energy_above_hull_meV_per_atom": 0, "magnetic_order": "antiferromagnetic", "kind_of_order_is_decided_in_this_method": false}, "notes_on_the_results": {"notes": ["The zone's boundary is listed only where a wave doubles the cell. The softest mode there has 35% of its kinetic energy on Co, 29% on O, 21% on Cu and 15% on P.", "The forces are those of its calculated antiferromagnetic order at 0 K.", "The remaining notes are on the crystal's structure and ground state.", "The magnetic order is undecided, since the lowest states are too close to rank with confidence.", "The crystal has moments on Cu, which has no U, and in our tests on such compounds the gap in r²SCAN+U was typically a third of HSE06's."]}, "run_times": {"this_property": ["r²SCAN+U single point, 190 runs (spin-polarised): from 26 s (26 atoms, 96 k-points) to 1.8 min (52 atoms, 48 k-points) on 16 vCPUs, summing to 3.1 h.", "PBEsol+U single point, 3 runs (26 atoms, spin-polarised): from 11 s (40 k-points) to 17 s (160 k-points) on 16 vCPUs (AMD EPYC), summing to 41 s.", "PBEsol+U search for the lowest filling of the orbitals (26 atoms, 12 k-points, spin-polarised, light settings): 67 s on 4 vCPUs (AMD EPYC).", "PBEsol+U relaxation (26 atoms, 40 k-points, spin-polarised, 6 steps): 21 s on 16 vCPUs (AMD EPYC).", "PBEsol+U single point with band energies, 3 runs (26 atoms, 160 k-points, spin-polarised): from 31 s (bands at 60 k-points) to 50 s (bands at 158 k-points) on 16 vCPUs (AMD EPYC), summing to 1.9 min.", "PBEsol+U DFPT permittivity and Born charges with their ground state (26 atoms, 60 k-points, 144-point k-mesh for the field's response in a reduced basis, spin-polarised): 9.3 min on 16 vCPUs (AMD EPYC).", "phonopy, phonon spectrum and thermal properties from given force constants (13 atoms): 7 s on 4 vCPUs (AMD EPYC).", "phonopy, phonon density of states from given force constants (13 atoms): 4 s on 4 vCPUs (AMD EPYC).", "phonopy, phonon dispersion from given force constants (13 atoms): 2 s on 4 vCPUs (AMD EPYC).", "Together these used 53 vCPU-hours."]}}